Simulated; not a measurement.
{"formula": "Ta4FeP", "space_group": "P4/mcc", "property": "plasma frequency and Fermi velocity", "method": {"name": "r²SCAN", "program": "The DFT code and BoltzTraP2 26.3.1", "known_error": "In our tests on 28 metals, its plasma frequencies missed the measured ones by 13% in the median and were mostly too high, most of all in the magnets Fe and FeSn, at 1.7 and 2.6 times the measured."}, "notes": ["BoltzTraP2 interpolated the bands from 2584 irreducible k-points. The sums over the Fermi surface are at 300 K, without spin–orbit coupling. The plasma frequency is Drude's, unscreened. All electrons are taken to have one mean free path λ, which isn't calculated. Correlations that make electrons heavier are left out.", "These are the figures of the magnetic order that is given, and can change much with that order.", "The remaining notes are on the crystal's structure and ground state.", "A real form can lie above another if it is made at high pressure or temperature. DFT can also misrank two forms, as r²SCAN puts rutile above anatase, and hcp Co above bcc.", "r²SCAN puts the magnetic metals Cr, Fe and Co too low in energy beside many of their compounds, so one that has been made can seem unstable, most of all where that element is among its competing phases.", "r²SCAN can give a metal moments that are too large, or that the real one lacks, and can choose the wrong order."], "caution": "The crystal's structure or ground state is in some doubt; see the notes after the results.", "values": {"plasma_frequency_eV": 1.77, "rms_fermi_velocity_1e5_m_per_s": 2.16, "resistivity_times_mean_free_path_1e-16_ohm_m2": 38.8, "lowest_plasma_frequency_eV": 1.24, "highest_plasma_frequency_eV": 2.52, "resistivity_times_mean_free_path_along_best_axis_1e-16_ohm_m2": 22.5, "resistivity_times_mean_free_path_along_worst_axis_1e-16_ohm_m2": 61.1}, "structure": {"cell": {"a": 6.153, "c": 4.949}, "sites": [["Ta", "8m", 0.159, 0.3335, 0], ["Fe", "2a", 0, 0, 0.25], ["P", "2c", 0.5, 0.5, 0.25]], "relaxed_in": "r²SCAN", "starting_structure": "a calculated one from the Materials Project"}, "ground_state": {"method": "r²SCAN", "program": "dft", "energy_above_hull_meV_per_atom": 148, "magnetic_order": "antiferromagnetic", "kind_of_order_is_decided_in_this_method": false}, "notes_on_the_results": {"notes": ["The plasma frequency is 1.24 eV in the ab plane and 2.52 along c, with a root mean square of 1.77.", "The resistivity times λ is 61.1 × 10⁻¹⁶ Ω m² in the ab plane and 22.5 along c, with a harmonic mean of 38.8.", "The remaining notes are on the crystal's structure and ground state.", "The crystal lies 148 meV per atom above another structure of this formula, one from our own calculations in space group P4/nbm.", "The magnetic order is undecided, since the lowest states are too close to rank with confidence."]}, "run_times": {"this_property": ["r²SCAN single point with band energies, 21 runs (24 atoms, 250 k-points, spin-polarised): from 27 s (bands at 33 k-points) to 1.8 min (bands at 323 k-points) on 16 vCPUs (AMD EPYC), summing to 30 min.", "BoltzTraP2, band interpolation and Boltzmann transport, 6 runs (24 atoms): from 6 s (28 bands, 33 irreducible k-points) to 72 s (30 bands, 2,584 irreducible k-points) on 4 vCPUs (AMD EPYC), summing to 1.9 min.", "Together these used 8.0 vCPU-hours."]}}